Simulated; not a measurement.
{"formula": "La3Cu4Zn4", "space_group": "Immm", "property": "plasma frequency and Fermi velocity", "method": {"name": "r²SCAN", "program": "The DFT code and BoltzTraP2 26.3.1", "known_error": "In our tests on 28 metals, its plasma frequencies missed the measured ones by 13% in the median and were mostly too high, most of all in the magnets Fe and FeSn, at 1.7 and 2.6 times the measured."}, "notes": ["BoltzTraP2 interpolated the bands from 1149 irreducible k-points. The sums over the Fermi surface are at 300 K, without spin–orbit coupling. The plasma frequency is Drude's, unscreened. All electrons are taken to have one mean free path λ, which isn't calculated. Correlations that make electrons heavier are left out."], "structure": {"cell": {"a": 3.981, "b": 4.259, "c": 26.199}, "sites": [["La", "2a", 0, 0, 0], ["La", "4j", 0.5, 0, 0.3496], ["Cu", "4i", 0, 0, 0.4519], ["Cu", "4j", 0.5, 0, 0.1951], ["Zn", "4i", 0, 0, 0.2511], ["Zn", "4j", 0.5, 0, 0.0984]], "relaxed_in": "r²SCAN", "starting_structure": "a calculated one from the Alexandria database"}, "values": {"plasma_frequency_eV": 4.23, "rms_fermi_velocity_1e5_m_per_s": 4.85, "resistivity_times_mean_free_path_1e-16_ohm_m2": 14.2, "lowest_plasma_frequency_eV": 3.49, "highest_plasma_frequency_eV": 4.63, "resistivity_times_mean_free_path_along_best_axis_1e-16_ohm_m2": 12.0, "resistivity_times_mean_free_path_along_worst_axis_1e-16_ohm_m2": 20.8}, "ground_state": {"method": "r²SCAN", "program": "dft", "energy_above_hull_meV_per_atom": 30, "magnetic_order": "none"}, "notes_on_the_results": {"notes": ["The plasma frequency is 4.63 eV along a, 4.48 along b and 3.49 along c, with a root mean square of 4.23. On their own k-mesh, these sums have 0.59 states per eV and atom at the Fermi level.", "The resistivity times λ is 12.0 × 10⁻¹⁶ Ω m² along a, 12.4 along b and 20.8 along c, with a harmonic mean of 14.2."]}, "run_times": {"this_property": ["r²SCAN single point with band energies, 8 runs (11 atoms, 200 k-points): from 10 s (bands at 82 k-points) to 33 s (bands at 575 k-points) on 16 vCPUs (AMD EPYC), summing to 3.0 min.", "BoltzTraP2, band interpolation and Boltzmann transport, 4 runs (11 atoms, 11 bands): from 4 s (82 irreducible k-points) to 10 s (1,149 irreducible k-points) on 4 vCPUs (AMD EPYC), summing to 25 s.", "Together these used 50 vCPU-minutes."]}}